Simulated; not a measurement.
{"material": "GaN with Mg on 25% of the cation sites and Ta on 12.5% of the cation sites, stress-free", "series": ["GaN with 12 Mg on cation sites and 6 X on cation sites, in a cell of 48 formula units, stress-free: the element X changes", "GaN with 2n Mg on cation sites and n Ta on cation sites, in a cell of 48 formula units, stress-free: the number n changes", "GaN with 12 X on cation sites and 6 Ta on cation sites, in a cell of 48 formula units, stress-free: the element X changes"], "method": "Plane-wave PAW DFT in our DFT code, with static nuclei, in a neutral periodic cell of 48 formula units, Ga30Mg12Ta6N48. Structures were searched with the learned potential PET-MAD, which also proposed the steps, and relaxed on r²SCAN+rVV10's forces at the k-point (¼, ¼, ¼). Values in r²SCAN, PBEsol and LDA are each relaxed again in that functional, on its own lattice, and HSE06's are single points on the r²SCAN+rVV10 structures. Energies, gaps and charges are taken on four k-points that include Γ, after a search for lower electronic states, which also tries spin in the main method, and in the others if the gap is narrow. A gap is between the last filled and the first empty level there, a defect's included. The smooth cutoff is centred at 570 eV, or 510 eV in HSE06. The cell's size and c/a are free, and it keeps its hexagonal or cubic shape. The cations are in one fixed quasi-random arrangement. Coordinations are Hoppe's effective ones, with their weighted bond lengths. The layered structure is the wurtzite's own cell, relaxed with each column's mean buckling held at zero, so it needn't be a minimum. Rock salt and zinc blende have a quasi-random arrangement of their own. Two cells' levels are lined up by the mean electrostatic potential at their N atoms. There is no vibrational, surface or interface energy.", "known_errors": ["The checks against measurements give mean differences, for r²SCAN+rVV10 unless another method is named. Our marks were set beforehand. A value's is in brackets, and changes between compositions or stresses have to be within 50% of their size, with 80% going the right way.", "The lattice constant a, against AlScN and GaScN films: 0.8% off on 13 values (mark 1%); the changes are 31% off; 9 of 9 go the right way. This met our marks.", "The ratio c/a, against AlScN, AlBN, GaScN and ZnMgO films: 0.9% off on 20 values (mark 1.5%); the changes are 33% off; 12 of 12 go the right way. This met our marks.", "The HSE06 gap, against AlScN, AlBN, AlYN and ZnMgO films: 12% off on 13 values (mark 10%); the changes are 39% off; 7 of 8 go the right way. This missed our marks.", "The dopant's share past which rock salt is lower than wurtzite, against where it first appears in films: 33% off on 4 values (mark 25%). This missed our marks. It's 49% against 35 to 40% in AlScN, 37% against 58% in ZnMgO, and 19% against 30% in AlCrN.", "Other dopants weren't checked, nor the effects of vacancies or strain.", "VASP's r²SCAN+rVV10 differs by 1% on 7 energies (of 339 meV per formula unit on average).", "In undoped crystals, on 33 energies (of 350 meV per formula unit on average), the differences from the RPA are 3% for r²SCAN+rVV10, 5% for r²SCAN, 9% for PBEsol, 6% for LDA and 4% for HSE06.", "A doped cell's stress-free phases are searched twice, the second time harder. So a lower form may remain.", "Another quasi-random arrangement of the dopants changed 36 energies between phases by 5% on average, and 27 meV per formula unit at most."], "energy_over_the_wurtzite_phase_meV_per_formula_unit": {"layered hexagonal (held flat)": {"r²SCAN+rVV10": 210.0, "r²SCAN": 222.2, "PBEsol": 195.4, "LDA": 195.3, "HSE06": 218.2, "methods_agree_on_the_sign": "yes"}, "rock salt": {"r²SCAN+rVV10": 372.5, "r²SCAN": 426.5, "PBEsol": 346.2, "LDA": 341.2, "HSE06": 424.0, "methods_agree_on_the_sign": "yes"}, "zinc blende": {"r²SCAN+rVV10": 62.1, "r²SCAN": 62.0, "PBEsol": 56.4, "LDA": 57.7, "HSE06": 68.1, "methods_agree_on_the_sign": "yes"}}, "lowest_of_these": {"r²SCAN+rVV10": "wurtzite", "r²SCAN": "wurtzite", "PBEsol": "wurtzite", "LDA": "wurtzite", "HSE06": "wurtzite"}, "changes": {"from": "GaN, stress-free", "the layered hexagonal (held flat) phase's energy over the wurtzite phase's, in meV per formula unit": {"r²SCAN+rVV10": -280.2, "r²SCAN": -273.2, "PBEsol": -272.7, "LDA": -291.7, "HSE06": -271.5, "methods_agree_on_the_sign": "yes"}, "the rock salt phase's energy over the wurtzite phase's, in meV per formula unit": {"r²SCAN+rVV10": -518.8, "r²SCAN": -520.6, "PBEsol": -514.3, "LDA": -539.4, "HSE06": -531.1, "methods_agree_on_the_sign": "yes"}, "the zinc blende phase's energy over the wurtzite phase's, in meV per formula unit": {"r²SCAN+rVV10": 48.4, "r²SCAN": 48.0, "PBEsol": 44.8, "LDA": 46.9, "HSE06": 49.2, "methods_agree_on_the_sign": "yes"}, "the wurtzite phase's gap, in eV": {"r²SCAN+rVV10": -0.42, "r²SCAN": -0.4, "PBEsol": -0.39, "LDA": -0.54, "HSE06": -0.46, "methods_agree_on_the_sign": "yes"}, "the wurtzite phase's last filled and first empty levels, in eV": {"HSE06": [0.3, -0.17]}}, "phases": {"wurtzite": {"search": "PET-MAD relaxed 51 starts, of which 51 kept this phase, and r²SCAN+rVV10 refined 2.", "r²SCAN+rVV10": {"a_A": 3.259, "c_A": 5.217, "c_over_a": 1.601, "mean_u": 0.3808, "least_and_most_buckling_of_a_column_A": [0.51, 0.72], "volume_per_cation_site_A3": 24.0, "by_element": {"Ga": {"coordination": 3.9, "bond_A": 1.951, "bader_charge_e": 1.65}, "Ta": {"coordination": 4.0, "bond_A": 1.948, "bader_charge_e": 2.5}, "Mg": {"coordination": 3.9, "bond_A": 2.048, "bader_charge_e": 1.7}, "N": {"coordination": 3.9, "bond_A": 1.973, "bader_charge_e": -1.76}}}, "r²SCAN": {"a_A": 3.266, "c_A": 5.232}, "PBEsol": {"a_A": 3.265, "c_A": 5.228}, "LDA": {"a_A": 3.235, "c_A": 5.178}, "gap_eV": {"r²SCAN+rVV10": 1.95, "r²SCAN": 1.96, "PBEsol": 1.5, "LDA": 1.59, "HSE06": 2.8}}, "layered hexagonal (held flat)": {"r²SCAN+rVV10": {"a_A": 3.422, "c_A": 4.493, "c_over_a": 1.313, "mean_u": 0.5, "least_and_most_buckling_of_a_column_A": [0.0, 0.0], "volume_per_cation_site_A3": 22.79, "by_element": {"Ga": {"coordination": 4.1, "bond_A": 1.991, "bader_charge_e": 1.69}, "Ta": {"coordination": 4.4, "bond_A": 2.002, "bader_charge_e": 2.54}, "Mg": {"coordination": 4.5, "bond_A": 2.098, "bader_charge_e": 1.71}, "N": {"coordination": 4.2, "bond_A": 2.017, "bader_charge_e": -1.8}}}, "r²SCAN": {"a_A": 3.426, "c_A": 4.514}, "PBEsol": {"a_A": 3.43, "c_A": 4.5}, "LDA": {"a_A": 3.398, "c_A": 4.459}, "gap_eV": {"r²SCAN+rVV10": 1.63, "r²SCAN": 1.64, "PBEsol": 1.33, "LDA": 1.28, "HSE06": 2.34}, "last_filled_and_first_empty_levels'_shifts_from_the_wurtzite_phase_eV": {"HSE06": [-0.03, -0.49]}}, "rock salt": {"search": "PET-MAD relaxed 51 starts, of which 51 kept this phase, and r²SCAN+rVV10 refined 2.", "r²SCAN+rVV10": {"a_A": 4.278, "volume_per_cation_site_A3": 19.57, "by_element": {"Ga": {"coordination": 5.7, "bond_A": 2.11, "bader_charge_e": 1.72}, "Ta": {"coordination": 5.7, "bond_A": 2.083, "bader_charge_e": 2.64}, "Mg": {"coordination": 5.9, "bond_A": 2.189, "bader_charge_e": 1.72}, "N": {"coordination": 5.7, "bond_A": 2.126, "bader_charge_e": -1.84}}}, "r²SCAN": {"a_A": 4.288}, "PBEsol": {"a_A": 4.286}, "LDA": {"a_A": 4.247}, "gap_eV": {"r²SCAN+rVV10": 2.24, "r²SCAN": 2.27, "PBEsol": 1.77, "LDA": 1.8, "HSE06": 2.95}, "last_filled_and_first_empty_levels'_shifts_from_the_wurtzite_phase_eV": {"HSE06": [-0.3, -0.15]}}, "zinc blende": {"search": "PET-MAD relaxed 51 starts, of which 51 kept this phase, and r²SCAN+rVV10 refined 2.", "r²SCAN+rVV10": {"a_A": 4.586, "volume_per_cation_site_A3": 24.11, "by_element": {"Ga": {"coordination": 3.8, "bond_A": 1.949, "bader_charge_e": 1.62}, "Ta": {"coordination": 3.9, "bond_A": 1.942, "bader_charge_e": 2.47}, "Mg": {"coordination": 3.9, "bond_A": 2.06, "bader_charge_e": 1.69}, "N": {"coordination": 3.8, "bond_A": 1.973, "bader_charge_e": -1.75}}}, "r²SCAN": {"a_A": 4.596}, "PBEsol": {"a_A": 4.594}, "LDA": {"a_A": 4.551}, "gap_eV": {"r²SCAN+rVV10": 1.66, "r²SCAN": 1.68, "PBEsol": 1.27, "LDA": 1.31, "HSE06": 2.43}, "last_filled_and_first_empty_levels'_shifts_from_the_wurtzite_phase_eV": {"HSE06": [0.02, -0.35]}}}, "r²SCAN+rVV10_structure_of_the_wurtzite_phase": {"cell_A": [[9.778, 0.0, 0.0], [0.0, 11.291, 0.0], [0.0, 0.0, 10.435]], "fractional_positions": {"Ga": "0.9970 0.0000 0.9883; 0.1665 0.2507 0.9933; 0.9925 0.0009 0.5044; 0.1677 0.2568 0.4983; 0.9934 0.1676 0.7532; 0.1596 0.4205 0.7573; 0.9967 0.6600 0.2469; 0.1697 0.9227 0.2469; 0.9974 0.4886 0.5018; 0.9844 0.6595 0.7566; 0.1616 0.9264 0.7605; 0.3384 0.1671 0.2573; 0.5051 0.4101 0.2557; 0.5037 0.2506 0.4956; 0.3374 0.4920 0.9965; 0.5087 0.7524 0.9872; 0.5035 0.9293 0.2598; 0.5056 0.9171 0.7569; 0.8263 0.2498 0.9906; 0.6630 0.1632 0.2526; 0.6649 0.0004 0.5017; 0.8281 0.2526 0.5031; 0.6715 0.1631 0.7550; 0.8309 0.4159 0.7538; 0.6643 0.4967 0.9928; 0.8277 0.9193 0.2538; 0.6739 0.4929 0.5045; 0.8306 0.7536 0.5033; 0.6730 0.6620 0.7569; 0.8326 0.9180 0.7556", "Ta": "0.9997 0.1646 0.2454; 0.1628 0.7518 0.4923; 0.3325 0.1667 0.7445; 0.3330 0.6671 0.2426; 0.3313 0.6682 0.7565; 0.6724 0.6658 0.2447", "Mg": "0.1627 0.4173 0.2495; 0.9988 0.5010 0.0001; 0.1572 0.7552 0.9963; 0.3358 0.9997 0.0008; 0.5042 0.2523 0.0001; 0.3374 0.0021 0.4949; 0.5060 0.4171 0.7531; 0.3336 0.4908 0.5000; 0.5101 0.7515 0.5019; 0.6687 0.0006 0.9981; 0.8369 0.4163 0.2475; 0.8412 0.7524 0.9915", "N": "0.9987 0.9975 0.1907; 0.1668 0.2383 0.1846; 0.9991 0.1646 0.4351; 0.1588 0.4143 0.4447; 0.9995 0.0035 0.6880; 0.1620 0.2514 0.6901; 0.9997 0.1704 0.9405; 0.1741 0.4122 0.9409; 0.0001 0.5075 0.1931; 0.1663 0.7530 0.2030; 0.9974 0.6676 0.4449; 0.1535 0.9142 0.4382; 0.9978 0.4980 0.6897; 0.1686 0.7570 0.6806; 0.0038 0.6644 0.9293; 0.1612 0.9245 0.9397; 0.3346 0.0016 0.2023; 0.5006 0.2483 0.1991; 0.3312 0.1769 0.4440; 0.5114 0.4151 0.4413; 0.3333 0.9984 0.6965; 0.5013 0.2411 0.6861; 0.3284 0.1711 0.9253; 0.5000 0.4226 0.9462; 0.3426 0.5046 0.1923; 0.5013 0.7525 0.1912; 0.3288 0.6699 0.4300; 0.5088 0.9177 0.4407; 0.3238 0.5097 0.6983; 0.4991 0.7435 0.6992; 0.3375 0.6645 0.9429; 0.5004 0.9096 0.9372; 0.6677 0.0003 0.1971; 0.8344 0.2385 0.1862; 0.6699 0.1657 0.4416; 0.8338 0.4125 0.4446; 0.6674 0.9980 0.6887; 0.8337 0.2489 0.6887; 0.6704 0.1686 0.9342; 0.8260 0.4126 0.9389; 0.6605 0.5049 0.1891; 0.8360 0.7535 0.1982; 0.6783 0.6598 0.4298; 0.8338 0.9170 0.4417; 0.6759 0.5049 0.6878; 0.8302 0.7523 0.6875; 0.6658 0.6626 0.9433; 0.8395 0.9218 0.9352"}}, "run_times": ["one phase's search with PET-MAD, and its r²SCAN+rVV10 relaxations in our DFT code, 6 runs (96 atoms): 147 to 318 s each on 8 vCPUs (AMD EPYC, Intel Xeon).", "one route's r²SCAN+rVV10 relaxations and elastic bands in our DFT code, with starts and steps from PET-MAD (96 atoms): 702 s on 8 vCPUs (AMD EPYC).", "r²SCAN+rVV10 single points in our DFT code, with a search for lower electronic states and Bader charges (96 atoms): 1,504 s on 8 vCPUs (Intel Xeon).", "the phases, bands and saddle relaxed again in r²SCAN, in our DFT code, with steps from PET-MAD (96 atoms): 1,400 s on 8 vCPUs (Intel Xeon).", "r²SCAN single points in our DFT code, with a search for lower electronic states (96 atoms): 1,021 s on 8 vCPUs (Intel Xeon).", "the phases, bands and saddle relaxed again in PBEsol, in our DFT code, with steps from PET-MAD (96 atoms): 653 s on 8 vCPUs (Intel Xeon).", "PBEsol single points in our DFT code, with a search for lower electronic states (96 atoms): 95 s on 8 vCPUs (AMD EPYC).", "the phases, bands and saddle relaxed again in LDA, in our DFT code, with steps from PET-MAD (96 atoms): 446 s on 8 vCPUs (AMD EPYC).", "LDA single points in our DFT code, with a search for lower electronic states (96 atoms): 154 s on 8 vCPUs (Intel Xeon).", "HSE06 single points in our DFT code, with a search for lower electronic states (96 atoms): 47 s on one H100."]}